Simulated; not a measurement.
{"formula": "Ag2MgSnTe4", "space_group": "I-4", "property": "surface energy and band edges", "of": {"face": "(0 0 1)", "terminations": ["half a plane of Te, with AgMg at 1.58 Å beneath it as cut", "half a plane of Te, with AgSn at 1.60 Å beneath it as cut"]}, "method": {"name": "r²SCAN+rVV10 on a slab", "program": "dft"}, "notes": ["The cut leaves half of one plane on each side, and a face that ends in a whole plane can have very different values.", "The cut breaks 4.8 Ag–Te (2.76 to 2.79 Å), 2.4 Mg–Te (2.78 Å) and 2.4 Sn–Te (2.78 Å) bonds per nm², for the two new faces together.", "The slab's two sides differ, so its energy and stress are their means, and any pair of numbers is in the order of the terminations.", "The slab is bare and stoichiometric. A learned potential (PET-OMat) chose its cut.", "The values leave out spin–orbit coupling.", "The remaining notes are on the crystal's structure and ground state.", "r²SCAN+rVV10 puts Cu's and Ag's filled d levels too high, so such a compound's gap is typically 0.6 to 1.1 eV too narrow, and can close.", "With spin–orbit coupling a gap in r²SCAN+rVV10 is usually too narrow, so it needn't be nearer the real one than the gap without."], "caution": "Some of these results are doubtful; see the notes after them.", "values": {"mean_surface_energy_J_per_m2": null, "ionisation_energy_eV": null, "electron_affinity_eV": null}, "structure": {"cell": {"a": 6.453, "c": 12.691}, "sites": [["Ag", "2a", 0, 0, 0], ["Ag", "2c", 0, 0.5, 0.25], ["Mg", "2b", 0, 0, 0.5], ["Sn", "2d", 0, 0.5, 0.75], ["Te", "8g", 0.2481, 0.2499, 0.8759]], "relaxed_in": "r²SCAN+rVV10", "starting_structure": "a calculated one from the Alexandria database", "slab": {"atoms": 48, "thickness_A": 19.0, "surface_cell": {"a": 6.45, "b": 12.91, "gamma": 90.0}}}, "ground_state": {"method": "r²SCAN+rVV10", "program": "dft", "energy_above_hull_meV_per_atom": 35, "magnetic_order": "none"}, "notes_on_the_results": {"notes": ["As cut, the slab has an electric field inside, from a polar cut or from charge that passes between its sides, and it wasn't relaxed. Another termination of this face needn't have one. Such a field tilts a slab's levels, and makes its energy depend on its thickness. So its figures are unreliable, and none is given as a value."], "on_the_method": {"known_error": "None applies, since it gives no value."}}, "run_times": {"this_property": ["The learned potential PET-OMat, first guess at the structure, which DFT may not use (8 atoms): 8 s on 4 vCPUs (AMD EPYC).", "The learned potential PET-OMat, screening and relaxations of candidate slabs, 5 runs (at most 128 atoms): from 32 s (1 face) to 4.8 min (14 faces) on 16 vCPUs, summing to 8.6 min.", "r²SCAN+rVV10 single point, 36 runs: from 21 s (24 atoms, 9 k-points, cell with vacuum) to 6.3 min (80 atoms, 25 k-points, cell with vacuum) on 16 vCPUs (AMD EPYC), summing to 61 min.", "r²SCAN+rVV10 single point, 4 runs (8 atoms): from 28 s (128 k-points) to 36 s (120 k-points) on 4 vCPUs (AMD EPYC), summing to 2.1 min.", "r²SCAN+rVV10 relaxation in a fixed cell, 5 runs (cell with vacuum): from 46 s (24 atoms, 8 k-points, 6 steps) to 3.0 min (40 atoms, 25 k-points, 6 steps) on 16 vCPUs (AMD EPYC), summing to 7.5 min.", "HSE06 single point with band energies (8 atoms, 75 k-points, bands at 2 k-points): 39 s on 16 vCPUs (AMD EPYC).", "HSE06 single point, 3 runs: from 71 s (8 atoms, 75 k-points) to 15 min (24 atoms, 9 k-points, cell with vacuum) on 16 vCPUs (AMD EPYC), summing to 31 min.", "r²SCAN+rVV10 single point with band energies (8 atoms, 75 k-points, bands at 1 k-point): 15 s on 4 vCPUs (AMD EPYC).", "r²SCAN+rVV10 single point with band energies (40 atoms, 15 k-points, bands at 17 k-points, cell with vacuum): 1.9 min on 16 vCPUs (AMD EPYC).", "Together these used 30 vCPU-hours.", "These runs were for 9 cuts of its faces together."]}}